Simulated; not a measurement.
{"formula": "BaAl(BO3)F2", "space_group": "P6_3/m", "property": "relaxed structure and formation energy", "method": {"name": "r²SCAN", "program": "dft", "known_error": "On oxides and halides in our tests, it missed measured formation enthalpies by 0.07 eV per atom and volumes by 1% on average. Its competing phases and elements may have used one too. Put on one zero, their energies agreed within 0.13 meV per atom in nine of ten, but about one magnetic run in fifty ended in another state."}, "notes": ["A learned potential took the relaxation's first steps, and DFT finished it. No distortion of lower symmetry was looked for, except any that an order of spins or orbitals brings, so the crystal may be unstable against one.", "The hull is built from a list of measured and predicted phases of these elements, in the same method. Most of those were relaxed by a learned potential and then loosely by DFT, which in a few left the potential's cell as it was.", "The gap in r²SCAN is typically 20 to 30% too narrow, by our tests."], "values": {"formation_energy_eV_per_atom": -3.451, "energy_above_hull_meV_per_atom": 0, "cohesive_energy_eV_per_atom": 6.21, "band_gap_eV": 7.21, "gap_is_direct": false, "least_direct_gap_eV": 7.46, "density_g_per_cm3": 4.47, "volume_Å3_per_atom": 12.11, "magnetic_order": "none", "dimensions_of_bonding": 3, "is_polar": false, "nearest_neighbours_Å": {"B–O": 1.37, "Al–O": 1.79, "Al–F": 1.84, "Ba–F": 2.87}, "neighbours": {"Ba": "6 F at 2.87 Å and 6 O at 2.93 Å", "Al": "3 O at 1.79 Å and 2 F at 1.84 Å [AlO₃F₂ trigonal bipyramid]", "B": "3 O at 1.37 Å", "O": "1 B at 1.37 Å, 1 Al at 1.79 Å (B–O–Al 126°) and 2 Ba at 2.93 Å", "F": "1 Al at 1.84 Å and 3 Ba at 2.87 Å"}, "shortest_distances_of_other_pairs_Å": {"Ba–Al": 3.67}, "lowest_mixture_of_other_formulas": [{"formula": "Al6(BO3)5F3", "space_group": "P6_3/m", "share_of_atoms": 0.349, "formation_energy_eV_per_atom": -3.122, "structure_is_from": "the Materials Project"}, {"formula": "BaF2", "space_group": "Fm-3m", "share_of_atoms": 0.294, "formation_energy_eV_per_atom": -4.183, "structure_is_from": "the Materials Project"}, {"formula": "Ba3B6O11F2", "space_group": "P2_1", "share_of_atoms": 0.199, "formation_energy_eV_per_atom": -3.041, "structure_is_from": "the Materials Project"}, {"formula": "Al5O6(BO3)", "space_group": "Cmc2_1", "share_of_atoms": 0.158, "formation_energy_eV_per_atom": -3.2, "structure_is_from": "the Materials Project"}], "energy_above_that_mixture_meV_per_atom": -21}, "measured": ["Measured on BaAlBO3F2 (P-62c): optical gap 7.52 eV (UV absorption edge).", "Measured: volume 12.12 Å³/atom (diffraction)."], "structure": {"cell": {"a": 4.887, "c": 9.372}, "sites": [["Ba", "2b", 0, 0, 0], ["Al", "2c", "1/3", "2/3", 0.25], ["B", "2d", "2/3", "1/3", 0.25], ["O", "6h", 0.3829, 0.0555, 0.25], ["F", "4f", "1/3", "2/3", 0.0538]], "relaxed_in": "r²SCAN", "before_relaxation": {"source": "a calculated one from the Materials Project", "space_group": "P6_3/m", "cell": {"a": 4.884, "c": 9.359}, "sites": [["Ba", "2b", 0, 0, 0], ["Al", "2c", "1/3", "2/3", 0.25], ["B", "2d", "2/3", "1/3", 0.25], ["O", "6h", 0.3839, 0.0549, 0.25], ["F", "4f", "1/3", "2/3", 0.0536]]}}, "notes_on_the_results": {"notes": ["Through its 6 O and 6 F, Ba shares faces with 2 Ba, edges with 6 Ba and 6 Al, and corners with 6 B. Through its 3 O and 2 F, Al shares edges with 6 Ba, and corners with 3 B. Through its 3 O, B shares corners with 6 Ba and 3 Al.", "The formation energy is relative to bcc Ba, fcc Al, α-rhombohedral B, O₂ molecules and F₂ molecules.", "Another structure of this formula, one from the Materials Project in space group P-62c, is level with the crystal, and has nearly the same volume.", "The relaxed crystal is itself among the listed phases, one from the Materials Project, and the Materials Project or the COD lists a sample in its space group.", "No moments survive from a start with parallel spins.", "The band gap is indirect, from H to Γ. The least direct gap lies at Γ."]}, "run_times": {"relaxation_and_ground_state": ["r²SCAN single point, 2 runs (16 atoms): 10 s (75 k-points, spin-polarised) and 24 s (256 k-points) on 4 vCPUs.", "r²SCAN relaxation (16 atoms, 75 k-points, 5 steps): 11 s on 4 vCPUs (AMD EPYC).", "r²SCAN single point with band energies (16 atoms, 75 k-points, bands at 69 k-points): 8 s on 16 vCPUs (AMD EPYC).", "r²SCAN single point with band energies (16 atoms, 75 k-points, bands at 32 k-points): 17 s on 4 vCPUs (Intel Xeon).", "Together these used 6.3 vCPU-minutes."]}}